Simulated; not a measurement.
{"formula": "Sr2Eu2SnF10", "space_group": "I4/mmm", "property": "band gap", "method": {"name": "HSE06, without phonons or spin–orbit coupling", "program": "our DFT code", "known_error": "In our tests on three rock-salt chalcogenides of divalent europium, HSE06's gap was 1 to 1.5 eV narrower than the measured one, and we have no test on its other compounds."}, "notes": ["The least direct gap is taken within one spin.", "With divalent europium this gap depends on the code: VASP's is usually about 0.3 eV narrower than our DFT code's.", "HSE06 with spin–orbit coupling isn't set up here for magnets.", "Spin–orbit coupling, which is left out, may change this gap.", "Coordinates of k are in the reciprocal axes of the conventional cell.", "The remaining notes are on the crystal's structure and ground state.", "r²SCAN can make the volume of a compound of divalent Eu 5% too small.", "Going by its formulas, the lowest mixture of competing phases holds more trivalent Eu than the crystal does. r²SCAN binds that ion too weakly, and so puts the crystal too low against that mixture, by up to about 40 meV per atom.", "r²SCAN can choose the wrong magnetic order in a metal."], "caution": "The crystal's structure or ground state is in some doubt; see the notes after the results.", "values": {"band_gap_eV": 1.44, "gap_type": "indirect", "valence_top_at": "zone-boundary point k = (0.5, 0.5, 0)", "conduction_bottom_at": "zone-boundary point k = (0, 0, 1)", "least_direct_gap_eV": 1.51, "least_direct_gap_at": "zone-boundary point k = (0, 0, 1)", "band_gap_with_spin_orbit_eV": null}, "structure": {"cell": {"a": 4.104, "c": 29.018}, "sites": [["Sr", "4e", 0, 0, 0.2002], ["Eu", "4e", 0, 0, 0.3999], ["Sn", "2a", 0, 0, 0], ["F", "4d", 0, 0.5, 0.25], ["F", "8g", 0, 0.5, 0.0511], ["F", "8g", 0, 0.5, 0.1505]], "relaxed_in": "r²SCAN", "starting_structure": "a calculated one, made by putting other elements into a structure from the Materials Project or the Crystallography Open Database and relaxing it with the learned potential PET-OMat"}, "ground_state": {"method": "r²SCAN", "program": "our DFT code", "energy_above_hull_meV_per_atom": 118, "band_gap_eV": 0.0, "band_gap_with_spin_orbit_eV": 0.0, "magnetic_order": "ferromagnetic", "kind_of_order_is_decided_in_this_method": false}, "notes_on_the_results": {"notes": ["Both edges belong to the majority spin.", "The structure was relaxed as a metal's, since r²SCAN leaves it no gap.", "The remaining notes are on the crystal's structure and ground state.", "The magnetic order is undecided, since the lowest states are too close to rank with confidence.", "r²SCAN puts europium's filled 4f states too high, which often closes a gap, and then makes its magnetic order unreliable. In that functional the crystal's electrons nearly fill whole bands, so the real one may well be a semiconductor.", "Spin–orbit coupling takes the ground state's density of states at the Fermi level from 0.22 to 0.80 per eV per atom. So large a change may come from a sharp peak, and is then unreliable."]}, "run_times": {"this_property": ["Our DFT code, HSE06 single point with band energies (15 atoms, 81 k-points, bands at 5 k-points, spin-polarised): 57 s on 16 vCPUs (Intel Xeon)."]}}